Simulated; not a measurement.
{"step": "CH3OH* → CH3* + OH*", "covered_by": "(EtCp)*, 3 in the cell, or 1.6 a nm²", "abbreviations": {"EtCp": "ethylcyclopentadienyl, C7H9"}, "face": "Ir(211)", "about": "Part of a network of reactions for the thermal atomic layer deposition of Ir on itself. The slab was cut from the crystal at rev-vdW-DF2's lattice (a = 3.859 Å), and is 8.5 Å thick, with its lowest 50% of atoms held. It has (111) terraces three atoms wide, between (100) steps. In rev-vdW-DF2's tests of this slab with Cl, CO and an adatom, a finer k-mesh than the energies' moved an energy of adsorption by up to 0.008 eV (0.4%), a wider cell (where the site was the same) by 0.009 eV (0.5%), and more held layers by 0.02 eV (1.2%), where the percentages are of those energies' mean size.", "method": "Plane-wave PAW DFT in our DFT code. rev-vdW-DF2 made the structures and vibrations, from starts that learned potentials proposed, and r²SCAN+rVV10, optB88-vdW and RPBE are single points on those structures. optB88-vdW is close kin to rev-vdW-DF2, so their agreement shows little. RPBE has no dispersion, so it binds large fragments too weakly, to the slab and to each other. A star marks what is adsorbed. Energies are electronic, with no zero-point energy unless they say so. PET-MAD ran with D3 dispersion. The slab is Ir120, with its lowest 60 atoms held, in a cell of 1.82 nm² by 27.5 Å, with a dipole correction. Its k-mesh is 2×2 shifted for structures and 2×2 shifted for energies, which are extrapolated from a Gaussian smearing of 0.2 eV. Each energy had a search for lower electronic states. rev-vdW-DF2's also tested for a magnet, and the other methods have spin only where it found one. In a bond or a structure the slab's atoms are marked (s) and the layer's (l), and z is from the slab's highest atom under the layer alone. Atoms count as bonded within 1.22 times the sum of their covalent radii plus 0.1 Å, and hollows of different stacking aren't told apart. Wavenumbers are with the slab held still, so by the reduced mass the stretch of a bond to one of its atoms is too low, by up to about half where that atom is much the lighter. The layer is held still too, so the stretch of a heavy atom's bond to one of its light atoms can be several times too low. The layer's copies are spectators, and whatever the equation names is added to them. Every structure has that same count, which stay whole on the slab but are arranged anew, and its energy is taken against the layer alone, as its own search arranged it, which needn't be the lowest way. What is added can squeeze the spectators into the rest of a small cell, which can cost more than on a wide face at this coverage. Only a metal atom that is added, bare or in a complex, may bond to spectators, and not if one of its ligands is their like. Any other bond to one counts as another species, and so as another step. Whether such a layer would form, or last at a process's temperature, isn't tested here. Each reactant and product is at its lowest found, in a cell of its own with the whole layer.", "the_layer_alone_in_rev-vdW-DF2": {"copies_by_their_bonds": {"C to 1 Ir (×5)": 2, "C to 1 Ir (×4)": 1}}, "search": "The learned potential PET-MAD began 18 scans and 40 guesses with the bonds half made, tried tops in 112 further arrangements of the spectators, and refined the lowest. DFT tried 3 of its lowest paths, and a lower one may exist. Moves between sites, of the spectators too, are taken to be faster than the step.", "known_errors": ["Against 15 barriers of small molecules on Ru, Rh, Ir and NiAl, derived from measurements (three are those of functionals that match molecular beams, one of them RPBE), the mean absolute error was 0.41 eV (46% of the mean size) in rev-vdW-DF2, 0.50 (55%) in r²SCAN+rVV10, 0.35 (39%) in optB88-vdW and 0.16 (18%) in RPBE. On average rev-vdW-DF2 put the 7 from the gas 0.56 eV (77%) too low, the 5 splittings on the surface 0.29 eV (31%) too low and the 3 recombinations 0.28 eV (22%) too high. In rev-vdW-DF2, 29 differences between them of over 0.2 eV (0.87 on average) were 58% off, and 86% had the right sign. So rev-vdW-DF2 missed our pass mark (0.2 eV and 25%, with differences under 50% off and 85% right in sign). RPBE met it. Trends between faces are barely tested. No measured case had a halogen, a precursor or a large ligand, or was on Mo or a silicide.", "That check is of clean faces. Among spectators only two values were checked, water's binding among O on Ru and CO's barrier to burning among O on Rh (with 0.44 of a layer, against the measured 0.5), and the mean absolute error was 0.18 eV (20% of the mean size) in rev-vdW-DF2, 0.33 (37%) in r²SCAN+rVV10, 0.18 (21%) in optB88-vdW and 0.27 (30%) in RPBE. These are too few for a pass.", "A lower arrangement may exist. A fragment that is no step's reactant has seldom had such a start.", "Of 161 random states and tops on covered faces, a search twice as long from another seed found one lower by over 0.1 eV for 29 (18%), by 1.12 eV at most, and only a higher one for 25. It found one for 1 of the 2 that had none.", "In 14 random cases with no spin in the narrower cells, VASP's r²SCAN+rVV10 gave the saddles' heights over their two ends within 0.008 eV of this program's on average (1.0% of their mean size), and 0.04 eV at worst."], "outcome": "The top is a saddle that was converged on DFT's forces, with a negative curvature along its mode. DFT relaxations from its two sides gave the structures before and after it. Those could stop at 0.05 eV/Å, so either may be a shelf and no true minimum.", "top_above_the_reactants_eV": {"covered": {"rev-vdW-DF2": 1.39, "r²SCAN+rVV10": 1.51, "optB88-vdW": 1.36, "RPBE": 1.59, "range": "0.23 eV, 16% of their mean size (0.15 eV without RPBE)"}, "clean": {"rev-vdW-DF2": 1.47, "r²SCAN+rVV10": 1.6, "optB88-vdW": 1.44, "RPBE": 1.6}}, "top_above_the_free_molecule_eV": {"covered": {"rev-vdW-DF2": 0.62, "r²SCAN+rVV10": 0.56, "optB88-vdW": 0.54, "RPBE": 1.52, "range": "0.98 eV, 121% of their mean size (0.08 eV without RPBE)", "signs": "agree"}, "clean": {"rev-vdW-DF2": 0.55, "r²SCAN+rVV10": 0.49, "optB88-vdW": 0.51, "RPBE": 1.33}}, "top_above_the_products_eV": {"covered": {"rev-vdW-DF2": 2.54, "r²SCAN+rVV10": 2.86, "optB88-vdW": 2.43, "RPBE": 2.63, "range": "0.43 eV, 16% of their mean size (0.43 eV without RPBE)"}, "clean": {"rev-vdW-DF2": 2.66, "r²SCAN+rVV10": 2.98, "optB88-vdW": 2.55, "RPBE": 2.72}}, "reaction_energy_eV": {"covered": {"rev-vdW-DF2": -1.15, "r²SCAN+rVV10": -1.35, "optB88-vdW": -1.07, "RPBE": -1.04, "range": "0.31 eV, 27% of their mean size (0.28 eV without RPBE)", "signs": "agree"}, "clean": {"rev-vdW-DF2": -1.19, "r²SCAN+rVV10": -1.38, "optB88-vdW": -1.12, "RPBE": -1.12}}, "rise_of_the_top_from_the_clean_face_eV": {"rev-vdW-DF2": 0.06, "r²SCAN+rVV10": 0.08, "optB88-vdW": 0.04, "RPBE": 0.19, "range": "0.15 eV, of values near zero (0.04 eV without RPBE)", "signs": "agree"}, "rates": {"about": "By transition-state theory, at kT/h over the highest in free energy of the top and the two sides, with no tunnelling, diffusion or count of equivalent paths. Where two fragments meet, a constant is per site, and is to be multiplied by both coverages. The adsorbate's atoms vibrate harmonically on a rigid slab, with imaginary modes and those under 50 cm⁻¹ raised to that, which understates the entropy of what is loosely bound. They leave out the layer's own vibrations and the entropy of its arrangements.", "°C": [200, 300, 400], "forward": {"rev-vdW-DF2_zero_point_change_to_the_top_eV": -0.12, "rev-vdW-DF2_prefactor_over_the_top_at_300_°C_per_s": "2.6e+12", "log10_rate_constant_per_s": {"rev-vdW-DF2": [-1.1, 1.3, 3.0], "r²SCAN+rVV10": [-2.4, 0.3, 2.1], "optB88-vdW": [-0.8, 1.5, 3.2], "RPBE": [-3.3, -0.5, 1.5], "range": [2.5, 2.0, 1.7], "range_without_RPBE": [1.6, 1.2, 1.1]}}, "backward": {"rev-vdW-DF2_zero_point_change_to_the_top_eV": 0.01, "rev-vdW-DF2_prefactor_over_the_top_at_300_°C_per_s": "1.3e+13", "log10_rate_constant_per_s": {"rev-vdW-DF2": [-14.1, -9.3, -5.9], "r²SCAN+rVV10": [-17.5, -12.1, -8.3], "optB88-vdW": [-13.0, -8.4, -5.1], "RPBE": [-15.1, -10.1, -6.6], "range": [4.5, 3.7, 3.2], "range_without_RPBE": [4.5, 3.7, 3.2]}}, "from_the_gas": {"about": "Of an ideal gas that is trapped at every collision, and then either leaves or takes this step, on 15 sites a nm². It assumes a free way to where the path begins, which may be a ready hole in the layer, so the real chance may be orders of magnitude lower.", "collisions_per_site_and_s_at_10_Pa": [14000.0, 13000.0, 12000.0], "log10_chance_per_collision_if_the_way_in_is_free": {"rev-vdW-DF2": [-9.9, -8.7, -7.8], "r²SCAN+rVV10": [-9.3, -8.2, -7.4], "optB88-vdW": [-9.1, -8.0, -7.2], "RPBE": [-19.5, -16.6, -14.6], "range": [10.4, 8.6, 7.4], "range_without_RPBE": [0.8, 0.7, 0.6]}}}, "in_rev-vdW-DF2": {"apart": {"CH3OH*": "O to 1 Ir", "CH3*": "C to 2 Ir; H to 1 Ir", "OH*": "O to 2 Ir"}, "along_the_path": {"before": {"eV_against_the_top_on_the_structures_mesh": -1.38, "parting_C1–O5_Å": 1.46, "bonded": "O to 1 Ir"}, "top": {"eV_against_the_top_on_the_structures_mesh": 0.0, "parting_C1–O5_Å": 2.13, "bonded": "O to 1 Ir"}, "after": {"eV_against_the_top_on_the_structures_mesh": -1.74, "parting_C1–O5_Å": 3.65, "bonded": "C to 1 Ir; O to 1 Ir"}}, "at_the_top": {"bonds_to_the_slab_Å": {"O5–Ir(s)": [2.05]}, "own_bonds_Å": {"C1–H2": 1.08, "C1–H3": 1.08, "C1–H4": 1.09, "O5–H6": 0.98}, "bader_charge_e": -0.2, "bader_charges_e": {"C1": -0.04, "H2": 0.11, "H3": 0.09, "H4": 0.04, "O5": -0.93, "H6": 0.53}, "work_function_eV": {"the_layer_alone": 4.12, "with_it": 4.03}, "wavenumbers_cm-1": "494i 107 119 159 194 266 390 572 658 771 824 885 1330 1352 2964 3146 3196 3575", "to_the_nearest_spectators_Å": ["H2–H(l) 2.44", "H4–H(l) 2.58", "H3–H(l) 2.82"], "structure_Å": "C1 0.00 0.00 1.62; H2 -0.26 -0.90 1.07; H3 -0.03 0.97 1.15; H4 0.47 -0.09 2.61; O5 -2.11 0.21 1.83; H6 -2.15 1.15 2.11; Ir(s) -2.97 0.16 -0.02; H(l) -1.33 -2.53 2.53; H(l) 2.47 -1.67 2.25; H(l) 1.64 3.03 2.12"}}, "notes": ["Some of the clean face's values are from a cell of another width."], "run_times": ["a search for a fragment's layers with the learned potential PET-MAD (280 atoms): 9,107 s on 16 vCPUs (Intel Xeon).", "anneals by molecular dynamics, and relaxations with a learned potential, and not DFT (168 atoms): 125 s on one shared H100.", "relaxations with a learned potential, and not DFT (168 atoms): 2 s on one shared H100.", "rev-vdW-DF2 relaxation of a slab in our DFT code, 4 runs (168 atoms): 484 to 1,137 s each on 16 vCPUs (AMD EPYC).", "rev-vdW-DF2 single point on a slab in our DFT code, with a search for lower electronic states, 4 runs (168 to 174 atoms): 88 to 740 s each on 16 vCPUs (AMD EPYC, Intel Xeon).", "a search for a fragment's poses with the learned potential PET-MAD (126 atoms): 439 s on 16 vCPUs (AMD EPYC).", "a search for a step's saddles with the learned potential PET-MAD, 2 runs (126 to 174 atoms): 4,474 to 4,767 s each on 16 vCPUs (AMD EPYC, Intel Xeon).", "a search for a fragment's poses among spectators with the learned potential PET-MAD (174 atoms): 1,090 s on 16 vCPUs (Intel Xeon).", "rev-vdW-DF2 search for a saddle and its ends in our DFT code, with the learned potential PET-MAD choosing the steps (174 atoms): 3,307 s on 16 vCPUs (AMD EPYC).", "r²SCAN+rVV10 single point on a slab in our DFT code, with a search for lower electronic states, 2 runs (168 to 174 atoms): 448 to 836 s each on 16 vCPUs (AMD EPYC, Intel Xeon).", "optB88-vdW single point on a slab in our DFT code, with a search for lower electronic states, 2 runs (168 to 174 atoms): 108 to 255 s each on 16 vCPUs (AMD EPYC, Intel Xeon).", "RPBE single point on a slab in our DFT code, with a search for lower electronic states, 2 runs (168 to 174 atoms): 125 to 138 s each on 16 vCPUs (Intel Xeon).", "rev-vdW-DF2 force constants of an adsorbate by finite differences in our DFT code (174 atoms): 1,875 s on 16 vCPUs (AMD EPYC)."]}